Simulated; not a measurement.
{"formula": "CuScO2", "space_group": "P6_3/mmc", "property": "Raman spectrum", "method": {"name": "harmonic modes at Γ, from force constants, Born charges and Raman tensors by perturbation theory in r²SCAN, with Placzek's formula for a powder's areas at 532 nm and 300 K, off resonance", "program": "The DFT code, with our own scripts for the modes, their symmetries and their areas", "known_error": "In our tests on 40 insulators, half of 110 measured Raman lines were met within 1.4%, and nine in ten within 7%; the line of largest area was the one that is measured strongest in 8 of 10 crystals (whose spectra we took from memory), and no efficiency was set against a measured one."}, "notes": ["Strongest means of largest area. Widths aren't calculated, and a narrow line may stand taller.", "Only a few kinds of bond are examined in naming a mode's motion, so it may also stretch others.", "The remaining notes are on the crystal's structure and ground state.", "r²SCAN binds monovalent Cu in oxides too weakly against divalent Cu and the metal, by about 0.1 eV for each Cu atom in our test against measurement. So it makes Cu₂O unstable against CuO and Cu, though the real one is stable.", "r²SCAN puts Cu's and Ag's filled d levels too high, so such a compound's gap is typically 0.8 to 1.5 eV too narrow, and can close."], "caution": "Some of these results are doubtful; see the notes after them.", "structure": {"cell": {"a": 3.216, "c": 11.351}, "sites": [["Cu", "2c", "1/3", "2/3", 0.25], ["Sc", "2a", 0, 0, 0], ["O", "4f", "1/3", "2/3", 0.0895]], "relaxed_in": "r²SCAN", "starting_structure": "a measured one from the Crystallography Open Database"}, "values": {"lines_allowed_by_symmetry": 4, "strongest_line_cm-1": 409, "strongest_line_percent_of_area": 39, "strongest_line_efficiency_1e-9_per_cm_per_sr": 150, "total_efficiency_1e-9_per_cm_per_sr": 380, "lines": [{"frequency_cm-1": 107, "symmetry": "E2g", "area_percent_of_strongest": 52, "kinetic_energy_and_motion": "Cu 99%; shifts CuO₂ groups"}, {"frequency_cm-1": 391, "symmetry": "E1g", "area_percent_of_strongest": 14, "kinetic_energy_and_motion": "O 100%; turns CuO₂ groups"}, {"frequency_cm-1": 409, "symmetry": "E2g", "area_percent_of_strongest": 100, "kinetic_energy_and_motion": "O 99%; bends CuO₂ groups"}, {"frequency_cm-1": 701, "symmetry": "A1g", "area_percent_of_strongest": 88, "kinetic_energy_and_motion": "O 100%; stretches Cu–O symmetrically"}], "optical_modes_by_where_symmetry_allows_them": {"Raman": "A1g + E1g + 2E2g", "infrared": "2A2u + 2E1u", "neither Raman nor infrared": "2B1g + 2B2u + 2E2u"}, "mean_electronic_permittivity": 5.5}, "ground_state": {"method": "r²SCAN", "program": "dft", "energy_above_hull_meV_per_atom": 12, "magnetic_order": "none"}, "notes_on_the_results": {"notes": ["The line at 701 cm⁻¹ is 88% as strong as the strongest, so a small error could make them change places.", "With a least direct gap of only 2.58 eV in r²SCAN, the Raman strengths are rough, and in our test a gap of 1.2 eV gave ZnO the wrong strongest line. They grow fast as a gap narrows, so any error in the gap shows in them, and a laser of 2.33 eV that is near the real gap, or above it, gives other strengths, by resonance.", "A separate calculation of its harmonic spectrum, by frozen waves, found no imaginary mode at its own wavevectors."]}, "run_times": {"this_property": ["r²SCAN DFPT Γ-point phonons, permittivity and Born charges with their ground state (8 atoms, 243 k-points, further k-points of its own for the field's response): 18 s on 16 vCPUs (AMD EPYC).", "r²SCAN DFPT Raman tensors and χ⁽²⁾ with their ground state (8 atoms, 98 k-points, 243-point k-mesh for the density and further k-points of its own for the field's response): 15 s on 16 vCPUs (AMD EPYC).", "Together these used 8.8 vCPU-minutes."]}}